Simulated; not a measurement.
{"conductor": "Mo (bcc)", "grain_boundary": "asymmetric 33.6° boundary (-2 -13 5)/(-3 -3 2) (Σ33)", "guest": "C", "series": ["One C atom in each repeat of the asymmetric 33.6° boundary (-2 -13 5)/(-3 -3 2) (Σ33) of Mo (bcc)"], "method_of_the_energies": "Plane-wave PAW DFT in our DFT code, at 0 K, without vibrations or spin–orbit coupling. The periodic cell has 282 atoms, and two boundaries about 16 Å apart, which an inversion makes alike. r²SCAN relaxed its atoms (to 0.015 eV/Å, on a coarser mesh, and without the program's test for saddles) and its third vector. The energies are single points on a mesh of 16 k-points in the whole zone, in a single layer along the normal, with a Gaussian smearing of 0.15 eV extrapolated to none, and with the search for lower electronic states on. Those in PBEsol and RPBE are on r²SCAN's structures, scaled evenly to each method's own bulk volume. The plane waves fade out smoothly around 540 eV in r²SCAN, 510 eV in PBEsol and 510 eV in RPBE. The segregation energy is the cost of moving the guest to the boundary from the perfect crystal, so a negative one favours the boundary. In the perfect crystal the guest has the lowest of 2 forms that r²SCAN relaxed, in holes that a learned potential proposed or in an atom's place. That cell is fixed, and has 144 sites and 64 k-points. Any of the host's atoms that are gained or lost count at the bulk's energy. The clean boundary has the same cutoffs and k-points.", "method_of_the_resistance": "Landauer transmission at zero bias between two semi-infinite perfect crystals, from plane-wave PAW DFT in our DFT code, in r²SCAN, PBEsol and LAK (the meta-GGA of Lebeda, Aschebrock and Kümmel), all on one structure. The junction's potential comes from a slab of 407 atoms, with about 15 Å or more of each crystal, k-points that span 38 Å or more, a Gaussian smearing of 0.1 eV and no search for lower electronic states. Each crystal's potential comes from a bulk run of its own. The plane waves fade out smoothly around 540 eV in r²SCAN, 510 eV in PBEsol and 570 eV in LAK. The conductance per area, G, is averaged over the electrons' energies at 300 K, with the atoms at rest, and is summed over 42 inequivalent k-points in r²SCAN, on a fixed mesh of 10×8. With G₁ and G₂ the perfect crystals' ballistic conductances, the specific resistance is 1/G − (1/G₁ + 1/G₂)/2, a formula that takes the arriving electrons' directions to be randomised. 1 fΩ m² is 10⁻¹⁵ Ω m². The junction is one boundary of the periodic cell, cut midway to the next on each side, and not relaxed again. The program's second, refined self-consistent run was left out.", "structure_found_by": "The clean boundary is the lowest that r²SCAN relaxed after a search on learned potentials. The learned potential PET-MAD relaxed one C atom in each of 231 of the boundary's holes, which gave 76 unlike sites that lie within 4 Å of its plane and beside a disturbed atom. This series takes that potential's three lowest, and others spread evenly over its ranks. This one was number 24 from the lowest, and r²SCAN relaxed it, with no annealing. The guests repeat with the cell.", "tests": "For three lone O and C atoms at such boundaries in Ru and Cu, finer meshes at the boundary changed the segregation energy by at most 0.025 eV (2.5%). A finer sum over k-points, with 15 Å of each crystal in place of 11, changed the added resistance by at most 3% of itself. Thicker grains weren't tested with a guest. Without one, grains about 1.7 times as thick changed the resistance by 7% in MoSi2, by 4% in Cu and by under 2% in seven other conductors. On 15 ordered grain boundaries in 11 conductors, 25 Å of each crystal in the slab changed the resistance by at most 0.5%. As a second code, SIESTA with TBtrans repeated 21 of our smaller general boundaries and faults in PBEsol, on the same structures and by the same formula. Of those, 9 had guests, and all were drawn at random. Our DFT code's whole resistance differed from SIESTA's by a median 0.9%, and by at most 19%.", "lab_check": "We found no usable measurement of what a known amount of an impurity adds to a boundary's resistance. On elemental metals' clean boundaries this method missed its lab check, as in earlier studies, since real polycrystals resisted up to several times as much. These energies haven't been compared with measurements.", "geometry": {"chosen": "At random, from the boundaries with unlike planes on the two sides that fit a small periodic cell, are turned by over 15° and lie over 10° from a symmetric one, leaving out those near Σ3 to Σ11. It stands for a general boundary, but isn't a draw from a real film's.", "lower grain": {"plane": "(-2 -13 5)", "along_x": "[-1 -1 -3]"}, "upper grain": {"plane": "(-3 -3 2)", "along_x": "[-1 -1 -3]"}, "disorientation_deg": 33.6, "that_smallest_equivalent_rotation's_axis_from_the_boundary's_normal_deg": 90, "sigma": 33, "largest_strain_of_either_grain_in_the_plane_percent": 0.0, "r²SCAN_lattice_constants_A": [3.151, 3.151, 3.151]}, "guests_per_nm2": 0.72, "segregation_energy_eV": {"r²SCAN": -1.45, "PBEsol": -1.53, "RPBE": -1.38}, "resistance": {"r²SCAN": {"specific_resistance_fOhm_m2": 0.909, "conductance_per_fOhm_m2": 0.5771, "perfect_crystal's_ballistic_conductance_per_fOhm_m2": {"lower grain": 1.22, "upper grain": 1.21}, "percent_of_channels_reflected": {"lower grain": 52.8, "upper grain": 52.1}, "percent_that_must_reflect_for_want_of_a_channel_at_the_same_wavevector_of_this_cell": {"lower grain": 6.0, "upper grain": 4.0}, "change_in_the_resistance_on_every_other_k_point_percent": 1.4}, "PBEsol": {"specific_resistance_fOhm_m2": 0.875, "conductance_per_fOhm_m2": 0.5982, "perfect_crystal's_ballistic_conductance_per_fOhm_m2": {"lower grain": 1.27, "upper grain": 1.24}, "percent_of_channels_reflected": {"lower grain": 52.7, "upper grain": 51.9}, "percent_that_must_reflect_for_want_of_a_channel_at_the_same_wavevector_of_this_cell": {"lower grain": 5.0, "upper grain": 4.0}, "change_in_the_resistance_on_every_other_k_point_percent": 1.9}, "LAK": {"specific_resistance_fOhm_m2": 0.965, "conductance_per_fOhm_m2": 0.55, "perfect_crystal's_ballistic_conductance_per_fOhm_m2": {"lower grain": 1.18, "upper grain": 1.17}, "percent_of_channels_reflected": {"lower grain": 53.3, "upper grain": 52.9}, "percent_that_must_reflect_for_want_of_a_channel_at_the_same_wavevector_of_this_cell": {"lower grain": 6.0, "upper grain": 5.0}, "change_in_the_resistance_on_every_other_k_point_percent": 0.6}}, "its_range_across_methods_as_percent_of_their_mean": 9.9, "resistivity_that_one_such_boundary_across_a_line_every_10_nm_would_add_uOhm_cm": {"r²SCAN": 9.09, "PBEsol": 8.75, "LAK": 9.65}, "the_clean_boundary": {"r²SCAN_energy_J_m2": 2.08, "specific_resistance_fOhm_m2": {"r²SCAN": 0.838, "PBEsol": 0.813, "LAK": 0.886}}, "added_resistance": {"fOhm_m2": {"r²SCAN": 0.071, "PBEsol": 0.062, "LAK": 0.079}, "as_percent_of_the_clean": {"r²SCAN": 8.5, "PBEsol": 7.6, "LAK": 8.9}, "agreement": "Every method has the resistance rise.", "fOhm_m2_on_every_other_k_point": {"r²SCAN": 0.072, "PBEsol": 0.068, "LAK": 0.075}}, "the_boundary": {"about": "In r²SCAN, against the perfect crystal with as many atoms. An atom is disturbed if its dozen or so nearest neighbours lie, as a root mean square, over 0.27 Å from their places on either side. Those counts, the distances and the holes are of the host's atoms alone. A guest's neighbours reach to 1.25 times its shortest bond to another element, allowing for the atoms' sizes.", "guests": [{"height_over_the_boundary's_plane_A": -2.1, "neighbours_A": [["Mo", 2.08], ["Mo", 2.11], ["Mo", 2.12], ["Mo", 2.13], ["Mo", 2.14], ["Mo", 2.15]], "Voronoi_volume_A3": 9.9, "Bader_charge_e": -1.53}], "the_guest_in_the_bulk": {"sort": "an added atom", "neighbours_A": [["Mo", 1.95], ["Mo", 1.95], ["Mo", 2.18], ["Mo", 2.18], ["Mo", 2.18], ["Mo", 2.18]], "Voronoi_volume_A3": 9.2, "Bader_charge_e": -1.56}, "farthest_that_a_host_atom_moved_A": 0.87, "with_the_guests": {"repeat's_area_A2": 139.7, "excess_volume_A3_per_A2": 0.28, "disturbed_atoms_per_nm2": 31.5, "thickness_of_their_layer_A": 6.6, "change_in_pairs_within_3.8_A_per_nm2": {"Mo–Mo": -10.0}, "shortest_distances_A": {"Mo–Mo": {"here": 2.48, "in_the_bulk": 2.73}}, "roomiest_hole's_distance_to_its_atoms_A": {"here": 2.18, "in_the_bulk": 1.76}}, "clean": {"repeat's_area_A2": 139.7, "excess_volume_A3_per_A2": 0.24, "disturbed_atoms_per_nm2": 31.5, "thickness_of_their_layer_A": 5.3, "change_in_pairs_within_3.8_A_per_nm2": {"Mo–Mo": -8.6}, "shortest_distances_A": {"Mo–Mo": {"here": 2.5, "in_the_bulk": 2.73}}, "roomiest_hole's_distance_to_its_atoms_A": {"here": 2.09, "in_the_bulk": 1.76}}}, "structure": {"repeat_in_the_plane_A": [[10.4499, 0.0, 0.0], [0.0, 13.3676, 0.0]], "lower_crystal": {"fills_the_heights_below_A": 0.0, "vectors_A": [[-5.225, 0.0, 0.0], [0.0, -13.3676, 0.0], [0.475, 5.1985, 0.2239]], "atoms_A": [["Mo", 2.375, 4.085, -0.112]]}, "atoms_between_A": [["Mo", 8.069, 9.277, 0.105], ["Mo", 2.843, 9.281, 0.115], ["Mo", 8.559, 1.111, 0.337], ["Mo", 3.329, 1.119, 0.337], ["Mo", 3.801, 6.319, 0.567], ["Mo", 9.025, 6.312, 0.57], ["Mo", 9.494, 11.503, 0.782], ["Mo", 4.267, 11.512, 0.784], ["Mo", 4.753, 3.349, 1.005], ["Mo", 9.984, 3.347, 1.006], ["Mo", 5.222, 8.538, 1.228], ["Mo", -0.005, 8.534, 1.233], ["Mo", 5.703, 0.372, 1.449], ["Mo", 0.481, 0.371, 1.454], ["Mo", 0.96, 5.569, 1.682], ["Mo", 6.179, 5.572, 1.688], ["Mo", 6.643, 10.771, 1.911], ["Mo", 1.417, 10.766, 1.916], ["Mo", 7.131, 2.596, 2.117], ["Mo", 1.902, 2.608, 2.134], ["Mo", 2.363, 7.789, 2.351], ["Mo", 7.591, 7.788, 2.353], ["Mo", 8.078, 12.991, 2.566], ["Mo", 2.851, 13.0, 2.581], ["Mo", 8.569, 4.816, 2.801], ["Mo", 3.335, 4.832, 2.819], ["Mo", 3.783, 10.031, 3.02], ["Mo", 9.014, 10.019, 3.019], ["Mo", 4.273, 1.855, 3.233], ["Mo", 9.512, 1.857, 3.242], ["Mo", 4.739, 7.055, 3.487], ["Mo", 9.959, 7.04, 3.492], ["Mo", 5.211, 12.254, 3.687], ["Mo", -0.009, 12.246, 3.686], ["Mo", 5.721, 4.056, 3.901], ["Mo", 0.493, 4.085, 3.946], ["Mo", 6.162, 9.296, 4.124], ["Mo", 0.927, 9.277, 4.143], ["Mo", 6.658, 1.099, 4.329], ["Mo", 1.433, 1.129, 4.346], ["Mo", 1.88, 6.291, 4.592], ["Mo", 7.101, 6.254, 4.63], ["Mo", 7.578, 11.512, 4.839], ["Mo", 2.348, 11.525, 4.843], ["Mo", 8.106, 3.341, 4.995], ["Mo", 2.866, 3.378, 5.038], ["Mo", 3.281, 8.571, 5.238], ["Mo", 8.532, 8.553, 5.259], ["Mo", 9.063, 0.347, 5.45], ["Mo", 3.808, 0.403, 5.492], ["Mo", 9.513, 5.488, 5.728], ["Mo", 4.382, 5.51, 5.742], ["Mo", 4.657, 10.811, 5.923], ["Mo", 9.908, 10.736, 5.926], ["Mo", 5.214, 2.6, 6.104], ["Mo", 0.032, 2.624, 6.181], ["Mo", 5.609, 8.026, 6.343], ["Mo", 0.435, 7.825, 6.368], ["Mo", 0.936, 13.006, 6.551], ["Mo", 6.152, 13.014, 6.555], ["C", 6.277, 6.039, 6.571], ["Mo", 1.499, 4.787, 6.934], ["Mo", 1.846, 9.972, 7.055], ["Mo", 7.084, 10.004, 7.068], ["Mo", 7.769, 1.849, 7.085], ["Mo", 2.441, 1.97, 7.185], ["Mo", 8.022, 7.039, 7.336], ["Mo", 2.844, 7.091, 7.354], ["Mo", 6.795, 4.249, 7.504], ["Mo", 8.44, 12.41, 7.749], ["Mo", 3.2, 12.473, 7.78], ["Mo", 4.135, 9.168, 8.335], ["Mo", 9.379, 9.113, 8.338], ["Mo", 5.169, 1.374, 8.356], ["Mo", 10.321, 1.143, 8.376], ["Mo", 5.296, 6.364, 8.431], ["Mo", 0.101, 6.337, 8.437], ["Mo", 0.227, 11.472, 8.612], ["Mo", 5.452, 11.505, 8.619], ["Mo", 3.998, 4.057, 8.683], ["Mo", 9.276, 4.078, 8.714], ["Mo", 7.823, 1.902, 9.617], ["Mo", 2.613, 6.243, 9.675], ["Mo", 2.632, 1.832, 9.679], ["Mo", 7.85, 6.279, 9.722], ["Mo", 2.692, 10.824, 9.746], ["Mo", 7.925, 10.809, 9.748], ["Mo", 1.297, 8.589, 10.009], ["Mo", 6.517, 8.587, 10.025], ["Mo", 1.183, 4.008, 10.107], ["Mo", 6.384, 4.067, 10.201], ["Mo", 6.592, 13.07, 10.329], ["Mo", 1.357, 13.049, 10.356], ["Mo", 10.26, 1.884, 10.947], ["Mo", 10.242, 6.308, 10.962], ["Mo", 5.027, 1.88, 10.965], ["Mo", 4.998, 6.315, 10.974], ["Mo", 10.299, 10.708, 11.022], ["Mo", 5.075, 10.712, 11.023], ["Mo", 8.908, 13.016, 11.529], ["Mo", 3.619, 8.505, 11.531], ["Mo", 8.847, 8.507, 11.534], ["Mo", 3.69, 13.0, 11.56], ["Mo", 8.827, 4.068, 11.559], ["Mo", 3.585, 4.063, 11.564], ["Mo", 2.156, 6.304, 12.252], ["Mo", 7.387, 6.308, 12.27], ["Mo", 7.425, 1.87, 12.272], ["Mo", 2.193, 1.862, 12.286], ["Mo", 7.442, 10.756, 12.316], ["Mo", 2.215, 10.744, 12.318], ["Mo", 0.763, 4.079, 12.905], ["Mo", 0.78, 8.52, 12.907], ["Mo", 6.005, 8.522, 12.908], ["Mo", 5.988, 4.078, 12.931], ["Mo", 6.02, 12.997, 12.943], ["Mo", 0.789, 12.991, 12.953], ["Mo", 9.776, 6.301, 13.596], ["Mo", 4.549, 6.299, 13.598], ["Mo", 9.789, 1.858, 13.602], ["Mo", 4.566, 1.858, 13.609], ["Mo", 9.801, 10.752, 13.621], ["Mo", 4.579, 10.749, 13.623], ["Mo", 3.146, 8.519, 14.255], ["Mo", 8.373, 8.524, 14.259], ["Mo", 8.388, 12.997, 14.264], ["Mo", 8.368, 4.079, 14.268], ["Mo", 3.139, 4.08, 14.268], ["Mo", 3.164, 12.992, 14.271], ["Mo", 1.708, 6.299, 14.935], ["Mo", 6.934, 6.305, 14.941], ["Mo", 6.952, 10.756, 14.951], ["Mo", 1.728, 10.754, 14.953], ["Mo", 1.72, 1.854, 14.953], ["Mo", 6.948, 1.849, 14.954], ["Mo", 0.296, 8.528, 15.609], ["Mo", 5.518, 4.076, 15.609], ["Mo", 5.52, 8.527, 15.61], ["Mo", 0.293, 4.077, 15.612], ["Mo", 0.312, 12.986, 15.623], ["Mo", 5.536, 12.985, 15.623]], "upper_crystal": {"fills_the_heights_above_A": 15.954, "vectors_A": [[0.0, -4.4559, 0.0], [5.225, 0.0, 0.0], [-1.425, 2.2279, 0.6717]], "atoms_A": [["Mo", 10.746, 12.987, 15.618]]}}, "run_times": ["relaxations of the guest in the boundary's holes, on the learned potential PET-MAD (282 atoms): 467 s on 32 vCPUs (Intel Xeon).", "r²SCAN relaxation of the boundary with its guest, in our DFT code (282 atoms): 23 s on one H200.", "r²SCAN single points of the grains' perfect crystals, in our DFT code, 2 runs (1 atoms): 9 to 13 s each on one H200.", "r²SCAN relaxation of the clean boundary, in our DFT code (280 atoms): 13 s on one H200.", "relaxations of the guest in the perfect crystal's holes, on the learned potential PET-MAD (145 atoms): 44 s on 32 vCPUs (AMD EPYC).", "r²SCAN relaxation of the guest in the perfect crystal, in our DFT code, 2 runs (144 to 145 atoms): 14 to 24 s each on one H200.", "r²SCAN single point of the perfect supercell, in our DFT code, 2 runs (144 atoms): 8 to 79 s each on one H200.", "r²SCAN single point of the guest in the perfect crystal, in our DFT code (145 atoms): 89 s on one H200.", "PBEsol relaxation of the bulk, in our DFT code (1 atoms): 7 s on 16 vCPUs (AMD EPYC).", "PBEsol single point of the guest in the perfect crystal, in our DFT code (145 atoms): 55 s on one H200.", "PBEsol single point of the perfect supercell, in our DFT code (144 atoms): 38 s on one H200.", "RPBE relaxation of the bulk, in our DFT code (1 atoms): 9 s on 16 vCPUs (AMD EPYC).", "RPBE single point of the guest in the perfect crystal, in our DFT code (145 atoms): 60 s on one H100.", "RPBE single point of the perfect supercell, in our DFT code (144 atoms): 38 s on one H200.", "r²SCAN single point of the bicrystal with its guests, in our DFT code (282 atoms): 172 s on one H200.", "PBEsol single point of the bicrystal with its guests, in our DFT code (282 atoms): 91 s on one H200.", "PBEsol single points of the grains' perfect crystals, in our DFT code (1 atoms): 11 s on one H200.", "RPBE single point of the bicrystal with its guests, in our DFT code (282 atoms): 93 s on one H200.", "RPBE single points of the grains' perfect crystals, in our DFT code (1 atoms): 14 s on one H200.", "r²SCAN single point of the bicrystal, in our DFT code (280 atoms): 155 s on one H200.", "PBEsol single point of the bicrystal, in our DFT code (280 atoms): 84 s on one H200.", "RPBE single point of the bicrystal, in our DFT code (280 atoms): 87 s on one H200.", "r²SCAN transmission in our DFT code, 2 runs (406 to 407 atoms): 482 to 502 s each on one H200.", "PBEsol transmission in our DFT code, 2 runs (406 to 407 atoms): 444 to 460 s each on one H200.", "LAK transmission in our DFT code, 2 runs (406 to 407 atoms): 513 to 528 s each on one H200.", "r²SCAN relaxation of the boundary with its guests taken out again, in our DFT code (280 atoms): 32 s on one H200."]}